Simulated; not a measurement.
{"formula": "Hf4TiRu5", "space_group": "P4/mmm", "property": "optical response and colour of a metal", "method": {"name": "r²SCAN", "program": "dft", "known_error": "In our tests on 21 metals, its reflectance near 633 nm missed the measured one by 4 percentage points in the median, but by 19 to 28 in copper, TiN and AuAl₂, and in an earlier test by 38 in VN."}, "notes": ["The spectrum is that of independent particles, without local fields or spin–orbit coupling. The free electrons' damping isn't calculated, but taken as 0.1 eV. The transitions between bands are smeared by 0.1 eV, and their lifetimes, which would smooth peaks and dips, are left out.", "A reflectance is a flat surface's at normal incidence, and the colour is that of its mirror reflection in daylight. They and ε are means over polarisations. The film is free-standing and has that mean ε, and the sunlight is AM1.5G. The sphere is far smaller than the wavelength, and a value for a range is a mean over photon energy.", "The lowest plasmon is taken as the first energy at which ε₁ rises through zero with an ε₂ under 2, or under 5 if that zero is sharp. The strongest peak of energy loss can lie far higher. Over 8 eV ε₁ often grazes zero, so the plasmon can be many eV wide, and another zero could have counted. Its energy hasn't been tested against measurement."], "values": {"unscreened_plasma_energy_of_free_electrons_eV": 4.1, "least_unscreened_plasma_energy_over_polarisations_eV": 3.88, "polarisation_of_plasmon_and_onset": "none, as they are those of the mean ε", "lowest_plasmon_eV": 12.89, "interband_onset_eV": null, "reflectance_percent": {"450 nm": 51, "550 nm": 53, "633 nm": 54, "650 nm": 54}, "permittivity_at_633_nm": {"ε1": 12, "ε2": 26}, "interband_ε2": {"0.5 eV": 22, "0.75 eV": 30, "1 eV": 24, "1.25 eV": 21, "1.5 eV": 21, "2 eV": 26, "3 eV": 20, "5 eV": 15}, "colour_CIELAB": {"L*": 78, "a*": 1, "b*": 2, "C*": 2}, "sunlight_absorbed_by_an_opaque_piece_percent": 47, "daylight_through_a_10_nm_film_percent": 18, "width_of_hyperbolic_range_eV": 0.0, "absorption_of_a_small_sphere_in_water_um2_per_um3": {"400 to 700 nm": 9.3, "700 to 1350 nm": 4.2}, "mean_interband_ε2_from_800_to_2500_nm": 24}, "structure": {"cell": {"a": 3.2, "c": 16.004}, "sites": [["Hf", "2g", 0, 0, 0.1952], ["Hf", "2g", 0, 0, 0.3983], ["Ti", "1a", 0, 0, 0], ["Ru", "1d", 0.5, 0.5, 0.5], ["Ru", "2h", 0.5, 0.5, 0.0937], ["Ru", "2h", 0.5, 0.5, 0.297]], "relaxed_in": "r²SCAN", "starting_structure": "a calculated one from the Alexandria database"}, "ground_state": {"method": "r²SCAN", "program": "dft", "energy_above_hull_meV_per_atom": 19, "magnetic_order": "none"}, "notes_on_the_results": {"notes": ["The free electrons' plasma energy is 4.10 eV (4.2 across c and 3.9 along c). The mean ε₁ first rises through zero at 0.79 eV, but with an ε₂ of 31 that is too damped to count as a plasmon. The lowest zero that is sharp, or has little loss, is the plasmon at 12.89 eV.", "Up to 8 eV, the mean ε₂ of the transitions between bands has local peaks of 31 at 0.7 eV and 26 at 2.0 eV. It is already over 1 at 0.3 eV, the lowest energy that is looked at, so no onset is given. A clear window, in which it stays under 1 just above the plasmon, is looked for only where the plasmon lies under 5 eV.", "The absorption of a small sphere of it in water has no strong, clear peak between 0.5 and 5 eV, but rises to 37 μm² per μm³ by 5 eV. The sphere's plasmon needs ε₁ near −3.5 and a small ε₂.", "From 4.13 eV to 4.52 eV, ε₁ is negative for one polarisation and positive for another. But to count as hyperbolic it has to be larger in size than ε₂ in both, and no such range is 0.05 eV wide. Within that stretch it comes nearest at 4.30 eV, where ε is −1.8 + 19i across c and 1.7 + 18i along c."]}, "run_times": {"this_property": ["r²SCAN single point with independent-particle optics (10 atoms, 392 k-points, 200 bands, k·p interpolation between the k-points): 2.1 min on 4 vCPUs (Intel Xeon)."]}}